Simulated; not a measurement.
{"formula": "SrY2Ni9", "space_group": "R-3m", "property": "magnetic moments under pressure", "method": {"name": "r²SCAN, from cells of slightly less and more volume with the shape and atoms relaxed, at 0 K", "program": "dft", "known_error": "In our tests of r²SCAN on three strongly magnetic metals, the net moment's fall with pressure was within 12% of the measured one in two of them, but three times too small in YFe₂, and in 29 crystals whose d ln m/d ln V was 1 or more, another meta-GGA found no magnetic order in half, and typically differed by a factor of two in the rest."}, "caution": "The crystal's structure or ground state is in some doubt; see the notes after the results.", "structure": {"cell": {"a": 5.01, "c": 24.013}, "sites": [["Sr", "3a", 0, 0, 0], ["Y", "6c", 0, 0, 0.1391], ["Ni", "3b", 0, 0, 0.5], ["Ni", "6c", 0, 0, 0.3325], ["Ni", "18h", 0.1662, 0.8338, 0.2508]], "relaxed_in": "r²SCAN", "starting_structure": "a guess, made by putting other elements into a known structure and scaling its cell"}, "values": {"log_moment_slope_with_log_volume": 2.01, "hydrostatic_bulk_modulus_GPa": 129}, "ground_state": {"method": "r²SCAN", "program": "dft", "energy_above_hull_meV_per_atom": 74, "magnetic_order": "ferromagnetic"}, "notes_on_the_results": {"notes": ["With 2% less and more volume (steps of 0.02 in ln V), and the shape and atoms relaxed, in the same magnetic order, the pressure changes by +2.70 and −2.47 GPa, which is a bulk modulus of 129 GPa. Each 1% of volume changes a by 0.34% and c by 0.31%.", "The integral of the spin density's size, which is 0.32 μB per atom, changes by −4.00% when squeezed and by +4.05% when stretched, so d ln m/d ln V is 2.01. The net moment changes by −0.077 and +0.075 μB per formula unit.", "The remaining notes are on the crystal's structure and ground state.", "DFT often gives a metal weak moments that the real one lacks, so this one's may not be real."]}, "run_times": {"this_property": ["r²SCAN relaxation in a fixed cell, 5 runs (12 atoms, 500 k-points, spin-polarised): from 23 s (1 step) to 2.0 min (3 steps) on 16 vCPUs (Intel Xeon), summing to 3.9 min."]}}